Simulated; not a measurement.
{"title": "Selective deposition: HfCl₄ [hafnium tetrachloride] on a layer of the inhibitor CF₃COOH [trifluoroacetic acid] on amorphous SiO₂ with 4.1 OH per nm²", "layer": {"each_molecule_binds_by": "CF₃COOH + OH* → C₂O₂F₃* + H₂O", "molecules_in_the_full_cell": 5, "molecules_per_nm2": 3.4, "note": "The layer is taken as given here, whether or not it would form and last at a process's temperature."}, "notation": "A star marks what is bound to the surface, and an inhibitor's group is written as its formula in square brackets.", "series": [{"series": "Selective deposition: HfCl₄ [hafnium tetrachloride] on a layer of CF₃COOH [trifluoroacetic acid] on each surface", "what_changes": "the surface"}, {"series": "Selective deposition: each precursor on a layer of CF₃COOH [trifluoroacetic acid] on amorphous SiO₂ with 4.1 OH per nm²", "what_changes": "the precursor"}, {"series": "Selective deposition: HfCl₄ [hafnium tetrachloride] on a layer of each inhibitor on amorphous SiO₂ with 4.1 OH per nm²", "what_changes": "the inhibitor"}], "method": {"slab": "The slab was cut from a glass that the learned potential PET-MAD-S 1.6 quenched from the melt, and that r²SCAN+rVV10 relaxed to zero stress. Its lower part is held, and the cut bonds there are capped with H or OH. That potential chose which silanols to condense, and annealed the top, and r²SCAN+rVV10 then chose among several forms. Learned potentials proposed the layer's packing. For this record DFT relaxed all but the 34 held atoms of the slab's 126 (Si₂₉C₁₀H₇O₆₅F₁₅), in a periodic cell of 12.05 by 12.04 Å at 91° (1.45 nm²) that is 27.5 Å high. Those atoms and that height are the full layer's.", "dft": "Plane-wave PAW DFT, with a cutoff of 570 eV (around which the plane waves fade out), the Γ point alone, Gaussian smearing of 0.01 eV and a dipole correction. Each gas is one molecule in a box, at the same cutoff. Structures were converged on r²SCAN+rVV10's own forces, to 0.05 eV/Å, or at worst 0.1, unless a doubt says otherwise, by our optimiser, in which a learned potential only chooses the next point. Each energy is then a single point with a search for lower electronic states, magnetic ones included. The values in HSE06-D3(BJ), optB88-vdW, rev-vdW-DF2 and ωB97M-V are such single points on r²SCAN+rVV10's structures, and not those methods' own minima or saddles.", "search": "The structures were proposed by the potential PET-MAD (PET-MAD-S 1.6, learned from r²SCAN without spin), with D3(BJ) added. For binding, the whole precursor was dropped on the layer from up to 32 starts, and the lowest were briefly annealed with the layer. A reaction's own start counts as bound too, unless the potential's way in to it has a hump that would hinder it. A lower start behind such a hump is noted, or listed as a reaction if it binds by over 1.8 eV. Each search's energies count from the lowest, in DFT, of a few forms of the layer alone, among them any lower one that it had itself made. These reactions were searched, unless a note says otherwise: the sort that is fastest on the clean face and up to two others, at the roomiest places that the layer leaves, and the likeliest of a few sorts of attack on the inhibitor. For each, the precursor was lowered into the layer from up to 32 starts, held with its bonds half made, and annealed. The lowest structures were climbed to saddles, or scanned along those bonds. Where the top was low, the precursor was also drawn back out by stages, to look for a higher point on its way in. DFT then converged the best path's top and its products, but didn't follow the path between them. A saddle has a negative curvature in DFT along the reacting bonds, and may have soft unstable motions besides. Where none was reached, the top is a structure that springs held, without the springs' energy, which can lie above or below the true saddle. Where the way in has a top too, the values are for the one whose free energy at 500 K is estimated to be higher, and each rate takes whichever is higher by its own method and temperature. A second learned potential also annealed some of the best structures, and its structure is used where DFT found that clearly lower. A lower pose or path, or another reaction altogether, may exist.", "states": "All of these are r²SCAN+rVV10's, unless a key names another method. An atom's number is its place in the cell, and a bonded neighbour is any atom within about 1.3 times the sum of the covalent radii, which at a saddle can be a mere contact. Energies count from the surface before the step, with any arriving gas far away. A slab's gap and edges are those of the whole thin slab at its k-points, surface states and underside included, so they aren't the material's own. The dipole is the whole cell's, and is positive where its positive end is on top. The room above a site is the mean distance to the inhibitors' nearest heavy atom from points 1.5, 3 and 4.5 Å above it, each counted up to 6 Å. Positions are those of the precursor and the atoms that hold it, with the vacuum along +z.", "rates": "Rates are by transition-state theory, from each named method's energies on r²SCAN+rVV10's structures, with a value for each temperature. The spread is the range of the methods' logarithms. rev-vdW-DF2 and optB88-vdW are close kin, so their agreement shows little. Gases are ideal, with their translation, rigid rotation, symmetry number and spin. Calculated vibrations are r²SCAN+rVV10's harmonic ones, of the whole molecule and of the surface's light atoms that it engages. A small imaginary one counts as real, and any under 50 cm⁻¹ is raised to that. Vibrations from the clean face are r²SCAN+rVV10's harmonic ones for the same sort of state without the inhibitor, so they leave out any entropy that crowding takes. Estimated vibrations come from a rule of ours, which turns a gas's rigid motions into soft vibrations and is fitted to calculated ones, so their prefactors are only typical ones. On 919 calculated states, most of them outside that fit, it misses the free energy's thermal part by 12% on average (about 13-fold in a rate at 280 °C), and by far more with bulky ligands, so it's shifted to match a like calculated state where there is one. Every site is taken to cover 0.2 nm², to match the calculated one, to ignore its neighbours and to trap each molecule that strikes it while it's empty. Desorption follows from that by detailed balance. “At once” marks a constant over kT/h, about 10¹³ s⁻¹, where this theory fails and no spread is given. A reaction's rate is how fast an unreacted site is converted for good, if that were its only reaction. A product can fall back until its by-product leaves, or until a further step uses it up, which is assumed to take a second. Only the time that a site spends unreacted is counted, so a rate can exceed that step's. The rate includes the wait for a molecule, so it can't exceed the collisions, and methods that all reach that limit may still differ on the barrier. Tunnelling, other conformers and a weakly bound molecule's free gliding are left out, so the spread isn't the whole error. These are single steps on an ideal face, and not rates of growth."}, "known_errors": ["This method's transition states missed our check against measurements: r²SCAN+rVV10 put 18 of 19, mostly of small molecules on silicon and metals, lower against the gas than experiments do, and was off by 0.38 eV on average (76% of their mean size, or 3.7 decades in a rate at 250 °C), and rev-vdW-DF2 by 0.30 eV (59%). A second check judged r²SCAN+rVV10's mean errors by pass marks that we fixed beforehand. Its measurements are mostly of small molecules, and its desorptions mostly of weakly bound ones, near 200 K. The 55 free-energy barriers to desorption from metals were 22% off, mostly too high, which passes, but is no better than guessing one value for all (rev-vdW-DF2 was 30% off, mostly too low, and misses). Without Au and Ag r²SCAN+rVV10's error is 32%, which would miss. The 31 on bare oxides and graphite were 18% off, which passes (rev-vdW-DF2 was 29% off, and misses). The 20 prefactors of desorption were 1.5 decades off, mostly too high, which only just passes, but is no better than guessing one value for all. The 16 free-energy barriers to a first reaction on metals were 26% off, mostly too low, which misses (rev-vdW-DF2 was 26% off, mostly too low, and misses). The 14 free-energy barriers to a layer's decomposition on metals were 51% off, mostly too high, which misses, and is no better than guessing one value for all (rev-vdW-DF2 was 50% off, and misses). The worst was four times too high, in a perfect layer that left its fragments no free site, and 3 more layers gave no value. The 10 chances that a precursor reacts at a collision were 4.2 decades off, too high in 8, which misses, and is no better than guessing one value for all (rev-vdW-DF2 was 4.0 decades off, too high in 8, and misses). About half of those references are our estimates from the dose that saturates a face, whereas the calculation is for its best site. The 12 chances that H₂ or CH₄ reacts at a collision with a metal were 1.6 decades off, too high in 12, which passes (rev-vdW-DF2 was 1.0 decades off, too high in 10, and passes). The 43 full layers' densities were 27% off, which misses. On metals the outcome was right for 42 of 43 molecules that react on heating, and 18 of 27 that leave whole, which misses. Another 5 of its slowest cases hadn't ended. No rate was checked for a precursor of Mo, Ru or Hf, on a native oxide, or for any precursor on a layer.", "The layer is one packing in a small periodic cell, on an ideal slab, and a missing molecule repeats in every cell. A real layer has a range of gaps, and boundaries and dirt, and can spread aside to make room. A co-reactant can also change it, as by hydrolysing a silane's remaining ligands. So these numbers don't say whether a real film grows. No barrier in a layer has been checked against a measurement.", "Forty cases on layers were searched again, from another seed and with twice the effort. In r²SCAN+rVV10, 76 bound states moved by 0.06 eV on average (5% of the binding), and three were lower by 0.2 to 0.9 eV. 126 reactions' tops moved by 0.15 eV (13% of their mean distance from the gas's level): 12 were lower by 0.2 to 1.3 eV, and 14 higher by 0.2 to 1.0. So the fastest rate at 250 °C moved over a hundredfold on 17 of 75 faces. Both searches share their potentials and their rules for sites, and can miss the same path.", "Outside the rates, energies are electronic ones, extrapolated to no smearing, with no zero-point, thermal or entropy terms and no spin–orbit coupling. They hold for this slab and coverage, and the slab's size wasn't varied for this case.", "These are calculated steps on ideal slabs, and no forecast of whether or where a film grows, even where the methods agree. A rule that we built on such steps called 22 of 50 published cases of selective deposition rightly (44%), where always saying “no selectivity” gets 25.", "The SiO₂ slab isn't in its lowest form. The values here count from the slab as it was prepared, unless they say otherwise."], "doubts": ["This is one patch of 1.5 nm² of one glass, whose sites differ from each other and from other patches'. It has strained small rings, and hollows about 5 Å deep."], "on_the_full_layer": {"the_layer_alone": {"room_above_the_roomiest_site_Å": 3.1, "gap_eV": {"r²SCAN+rVV10": 4.98, "HSE06-D3(BJ)": 6.46}, "band_edges_from_the_vacuum_eV": {"r²SCAN+rVV10": {"highest_filled": -8.24, "lowest_empty": -3.26}, "HSE06-D3(BJ)": {"highest_filled": -9.22, "lowest_empty": -2.76}}, "dipole_e_Å": -0.94}, "binding": {"value": {"quantity": "adsorption energy of the whole precursor, which is negative where it binds", "eV": {"r²SCAN+rVV10": -0.77, "HSE06-D3(BJ)": -0.65, "optB88-vdW": -0.77, "rev-vdW-DF2": -0.53, "ωB97M-V": -0.79}, "agreement": "The slab's 5 methods with dispersion agree on the sign, and span 0.26 eV, or 34% of r²SCAN+rVV10's value."}, "held_by": "bonding of its Hf to an inhibitor's O", "shortest_distances_Å": {"its Hf to an inhibitor's O": 2.31}, "height_of_its_Hf_above_the_undisturbed_layer's_highest_heavy_atom_Å": -0.3, "bader_charge_of_the_bound_molecule_e": 0.01}, "reactions": [{"sort": "exchange of its Cl with the face's O–H", "equation": "O–H* + HfCl₄ → O–HfCl₃* + HCl"}, {"sort": "an attack at the O that anchors the inhibitor, with a ligand going to the face's Si", "equation": "[C₂F₃O₂]* + HfCl₄ → Cl* + [C₂F₃O₂]HfCl₃", "outcome": "DFT converged a saddle, which in the learned potential leads from the whole precursor to the products. On the way in between the inhibitors, the potential found no hump that lay above both its own top of the reaction and a level 1.1 eV under the gas.", "doubts": ["Some of these results are doubtful; see the notes after them."], "values": [{"quantity": "energy of the saddle, from the layer and the gas apart", "eV": {"r²SCAN+rVV10": 0.58, "HSE06-D3(BJ)": 0.7, "optB88-vdW": 0.43, "rev-vdW-DF2": 0.69, "ωB97M-V": 0.51}, "agreement": "The slab's 5 methods with dispersion agree on the sign, and span 0.27 eV, or 47% of r²SCAN+rVV10's value."}, {"quantity": "barrier, from the bound precursor to the saddle", "eV": {"r²SCAN+rVV10": 1.34, "HSE06-D3(BJ)": 1.35, "optB88-vdW": 1.19, "rev-vdW-DF2": 1.22, "ωB97M-V": 1.3}, "agreement": "The slab's 5 methods with dispersion span 0.16 eV, or 12% of r²SCAN+rVV10's value."}, {"quantity": "reaction energy with all the products on the surface, from the layer and the gas apart", "eV": {"r²SCAN+rVV10": -0.39, "HSE06-D3(BJ)": -0.34, "optB88-vdW": -0.51, "rev-vdW-DF2": -0.22, "ωB97M-V": -0.42}, "agreement": "The slab's 5 methods with dispersion agree on the sign, and span 0.29 eV, or 74% of r²SCAN+rVV10's value."}, {"quantity": "reaction energy with its last product in the gas, from the layer and the gas apart", "eV": {"r²SCAN+rVV10": 0.27, "HSE06-D3(BJ)": 0.2, "optB88-vdW": 0.39, "rev-vdW-DF2": 0.2, "ωB97M-V": 0.29}, "agreement": "The slab's 5 methods with dispersion agree on the sign, and span 0.19 eV, or 70% of r²SCAN+rVV10's value."}], "states": [{"state": "the reaction's top", "energy_eV": 0.58, "lengths_Å": {"Hf127–O108": 2.35, "Cl128–Si79": 2.18, "Hf127–Cl128": 2.64, "O108–Si79": 2.07}, "height_of_its_Hf_above_the_undisturbed_layer's_highest_heavy_atom_Å": -1.9, "bonded_neighbours_Å": {"Si79": "O70 1.64, O68 1.64, O80 1.70, O108 2.07, Cl128 2.18", "O108": "C107 1.32, Si79 2.07, Hf127 2.35", "Hf127": "Cl129 2.30, Cl130 2.30, Cl131 2.30, Cl128 2.64, O80 2.34, O108 2.35", "Cl128": "Si79 2.18, Hf127 2.64"}, "bader_charges_e": {"Si79": 3.25, "O108": -1.34, "Hf127": 2.48, "Cl128": -0.71}, "gap_eV": {"r²SCAN+rVV10": 4.87, "HSE06-D3(BJ)": 5.95}, "dipole_e_Å": -1.2}, {"state": "the products on the surface", "energy_eV": -0.39, "lengths_Å": {"Hf127–O108": 1.96, "Cl128–Si79": 2.05, "Hf127–Cl128": 3.28, "O108–Si79": 4.68}, "height_of_its_Hf_above_the_undisturbed_layer's_highest_heavy_atom_Å": -1.1, "bonded_neighbours_Å": {"Si79": "O70 1.60, O80 1.62, O68 1.64, Cl128 2.05", "O108": "C107 1.31, Hf127 1.96", "Hf127": "O108 1.96, Cl129 2.29, Cl131 2.30, Cl130 2.31", "Cl128": "Si79 2.05"}, "bader_charges_e": {"Si79": 3.28, "O108": -1.26, "Hf127": 2.48, "Cl128": -0.78}, "gap_eV": {"r²SCAN+rVV10": 4.97, "HSE06-D3(BJ)": 6.28}, "dipole_e_Å": -0.99}, {"state": "the surface without what leaves", "energy_eV": 0.27, "lengths_Å": {"Cl128–Si79": 2.03}, "bonded_neighbours_Å": {"Si79": "O70 1.61, O80 1.63, O68 1.64, Cl128 2.03", "Cl128": "Si79 2.03"}, "bader_charges_e": {"Si79": 3.28, "Cl128": -0.77}, "gap_eV": {"r²SCAN+rVV10": 5.35, "HSE06-D3(BJ)": 6.82}, "dipole_e_Å": -1.11}], "notes_on_the_results": {"doubts": ["Its saddle is so flat that the precursor's and the reacting atoms' vibrations show no unstable mode, so it may be only a shoulder."]}}], "rates": {"celsius": [150, 250, 350], "gas_pressure_Pa": 10, "log10_collisions_with_a_site_per_second": [4.2, 4.1, 4.1], "the_whole_molecule": {"vibrations": "estimated", "entropy_of_adsorption_J_per_mol_K_at_250_C_and_1_bar": -191, "desorption": {"log10_prefactor_per_second_at_250_C": 17.9, "arrhenius_activation_energy_eV_at_250_C": {"r²SCAN+rVV10": 0.73, "optB88-vdW": 0.74, "HSE06-D3(BJ)": 0.62, "ωB97M-V": 0.76}, "log10_rate_constant_per_second": {"r²SCAN+rVV10": [9.1, 10.8, 11.9], "rev-vdW-DF2": [12.0, "at once", "at once"], "optB88-vdW": [9.1, 10.8, 11.9], "HSE06-D3(BJ)": [10.5, 11.9, 12.8], "ωB97M-V": [8.8, 10.6, 11.7], "spread": [3.2, null, null]}}, "log10_share_of_sites_taken_if_it_did_not_react": {"r²SCAN+rVV10": [-4.9, -6.7, -7.8], "rev-vdW-DF2": [-7.8, -9.0, -9.8], "optB88-vdW": [-4.9, -6.6, -7.8], "HSE06-D3(BJ)": [-6.3, -7.8, -8.8], "ωB97M-V": [-4.7, -6.5, -7.7], "spread": [3.1, 2.5, 2.1]}}, "reactions": [{"equation": "O–H* + HfCl₄ → O–HfCl₃* + HCl"}, {"equation": "[C₂F₃O₂]* + HfCl₄ → Cl* + [C₂F₃O₂]HfCl₃, where the inhibitor's group is in square brackets", "vibrations": "estimated", "over_its_transition_state_from_the_bound_molecule": {"log10_prefactor_per_second_at_250_C": 13.1, "log10_rate_constant_per_second": {"r²SCAN+rVV10": [-3.4, -0.3, 1.9], "rev-vdW-DF2": [-1.9, 1.0, 2.9], "optB88-vdW": [-1.6, 1.2, 3.1], "HSE06-D3(BJ)": [-3.5, -0.3, 1.8], "ωB97M-V": [-2.9, 0.1, 2.2], "spread": [1.9, 1.5, 1.3]}}, "log10_rate_per_site_per_second_if_it_were_the_only_reaction": {"r²SCAN+rVV10": [-8.4, -7.0, -6.0], "rev-vdW-DF2": [-9.7, -8.0, -6.9], "optB88-vdW": [-6.5, -5.5, -4.7], "HSE06-D3(BJ)": [-9.8, -8.1, -6.9], "ωB97M-V": [-7.6, -6.3, -5.4], "spread": [3.3, 2.6, 2.2]}}]}}, "on_the_layer_with_one_molecule_missing": {"the_layer_alone": {"room_above_the_roomiest_site_Å": 3.7, "gap_eV": {"r²SCAN+rVV10": 5.1, "HSE06-D3(BJ)": 6.58}, "band_edges_from_the_vacuum_eV": {"r²SCAN+rVV10": {"highest_filled": -8.22, "lowest_empty": -3.12}, "HSE06-D3(BJ)": {"highest_filled": -9.19, "lowest_empty": -2.61}}, "dipole_e_Å": -0.68}, "binding": {"value": {"quantity": "adsorption energy of the whole precursor, which is negative where it binds", "eV": {"r²SCAN+rVV10": -0.96, "HSE06-D3(BJ)": -0.91, "optB88-vdW": -0.9, "rev-vdW-DF2": -0.62, "ωB97M-V": -1.05}, "agreement": "The slab's 5 methods with dispersion agree on the sign, and span 0.43 eV, or 45% of r²SCAN+rVV10's value."}, "held_by": "bonding of its Hf to an inhibitor's O, bonding of its Hf to the face's O and hydrogen bonding of its Cl to the face's H", "shortest_distances_Å": {"its Cl to the face's H": 2.45, "its Hf to the face's O": 2.42, "its Hf to an inhibitor's O": 2.3}, "height_of_its_Hf_above_the_undisturbed_layer's_highest_heavy_atom_Å": -2.1, "bader_charge_of_the_bound_molecule_e": -0.01}, "reactions": [{"sort": "exchange of its Cl with the face's O–H", "equation": "O–H* + HfCl₄ → O–HfCl₃* + HCl"}, {"sort": "an attack at the O that anchors the inhibitor, with a ligand going to the face's Si", "equation": "[C₂F₃O₂]* + HfCl₄ → Cl* + [C₂F₃O₂]HfCl₃", "outcome": "DFT converged a saddle, which in the learned potential leads from the whole precursor to the products. On the way in between the inhibitors, the potential found no hump that lay above both its own top of the reaction and a level 1.1 eV under the gas.", "values": [{"quantity": "energy of the saddle, from the layer and the gas apart", "eV": {"r²SCAN+rVV10": 0.4, "HSE06-D3(BJ)": 0.45, "optB88-vdW": 0.28, "rev-vdW-DF2": 0.52, "ωB97M-V": 0.3}, "agreement": "The slab's 5 methods with dispersion agree on the sign, and span 0.24 eV, or 60% of r²SCAN+rVV10's value."}, {"quantity": "barrier, from the bound precursor to the saddle", "eV": {"r²SCAN+rVV10": 1.36, "HSE06-D3(BJ)": 1.36, "optB88-vdW": 1.18, "rev-vdW-DF2": 1.14, "ωB97M-V": 1.36}, "agreement": "The slab's 5 methods with dispersion span 0.22 eV, or 16% of r²SCAN+rVV10's value."}, {"quantity": "reaction energy with all the products on the surface, from the layer and the gas apart", "eV": {"r²SCAN+rVV10": -0.32, "HSE06-D3(BJ)": -0.3, "optB88-vdW": -0.43, "rev-vdW-DF2": -0.15, "ωB97M-V": -0.37}, "agreement": "The slab's 5 methods with dispersion agree on the sign, and span 0.28 eV, or 88% of r²SCAN+rVV10's value."}, {"quantity": "reaction energy with its last product in the gas, from the layer and the gas apart", "eV": {"r²SCAN+rVV10": 0.27, "HSE06-D3(BJ)": 0.16, "optB88-vdW": 0.37, "rev-vdW-DF2": 0.2, "ωB97M-V": 0.27}, "agreement": "The slab's 5 methods with dispersion agree on the sign, and span 0.21 eV, or 78% of r²SCAN+rVV10's value."}], "states": [{"state": "the reaction's top", "energy_eV": 0.4, "lengths_Å": {"Hf122–O110": 2.22, "Cl123–Si79": 2.18, "Hf122–Cl123": 2.69, "O110–Si79": 2.16}, "height_of_its_Hf_above_the_undisturbed_layer's_highest_heavy_atom_Å": -2.1, "bonded_neighbours_Å": {"Si79": "O70 1.64, O68 1.64, O80 1.68, O110 2.16, Cl123 2.18", "O110": "C109 1.32, Si79 2.16, Hf122 2.22", "Hf122": "O110 2.22, O80 2.36, Cl124 2.30, Cl125 2.31, Cl126 2.32, Cl123 2.69", "Cl123": "Si79 2.18, Hf122 2.69"}, "bader_charges_e": {"Si79": 3.25, "O110": -1.33, "Hf122": 2.49, "Cl123": -0.71}, "gap_eV": {"r²SCAN+rVV10": 4.84, "HSE06-D3(BJ)": 6.08}, "dipole_e_Å": -0.87}, {"state": "the products on the surface", "energy_eV": -0.32, "lengths_Å": {"Hf122–O110": 1.96, "Cl123–Si79": 2.06, "Hf122–Cl123": 3.18, "O110–Si79": 4.71}, "height_of_its_Hf_above_the_undisturbed_layer's_highest_heavy_atom_Å": -1.1, "bonded_neighbours_Å": {"Si79": "O70 1.61, O80 1.62, O68 1.63, Cl123 2.06", "O110": "C109 1.32, Hf122 1.96", "Hf122": "O110 1.96, Cl124 2.30, Cl125 2.31, Cl126 2.31", "Cl123": "Si79 2.06"}, "bader_charges_e": {"Si79": 3.28, "O110": -1.26, "Hf122": 2.48, "Cl123": -0.78}, "gap_eV": {"r²SCAN+rVV10": 4.89, "HSE06-D3(BJ)": 6.26}, "dipole_e_Å": -0.71}, {"state": "the surface without what leaves", "energy_eV": 0.27, "lengths_Å": {"Cl123–Si79": 2.03}, "bonded_neighbours_Å": {"Si79": "O70 1.61, O80 1.63, O68 1.64, Cl123 2.03", "Cl123": "Si79 2.03"}, "bader_charges_e": {"Si79": 3.28, "Cl123": -0.77}, "gap_eV": {"r²SCAN+rVV10": 5.14, "HSE06-D3(BJ)": 6.61}, "dipole_e_Å": -0.72}]}], "rates": {"celsius": [150, 250, 350], "gas_pressure_Pa": 10, "log10_collisions_with_a_site_per_second": [4.2, 4.1, 4.1], "the_whole_molecule": {"vibrations": "estimated", "entropy_of_adsorption_J_per_mol_K_at_250_C_and_1_bar": -189, "desorption": {"log10_prefactor_per_second_at_250_C": 17.8, "arrhenius_activation_energy_eV_at_250_C": {"r²SCAN+rVV10": 0.96, "rev-vdW-DF2": 0.62, "optB88-vdW": 0.9, "HSE06-D3(BJ)": 0.91, "ωB97M-V": 1.05}, "log10_rate_constant_per_second": {"r²SCAN+rVV10": [6.4, 8.6, 10.0], "rev-vdW-DF2": [10.4, 11.8, 12.8], "optB88-vdW": [7.1, 9.1, 10.5], "HSE06-D3(BJ)": [6.9, 9.0, 10.4], "ωB97M-V": [5.2, 7.7, 9.3], "spread": [5.2, 4.1, 3.5]}}, "log10_share_of_sites_taken_if_it_did_not_react": {"r²SCAN+rVV10": [-2.2, -4.4, -6.0], "rev-vdW-DF2": [-6.2, -7.7, -8.7], "optB88-vdW": [-2.9, -5.0, -6.4], "HSE06-D3(BJ)": [-2.7, -4.9, -6.3], "ωB97M-V": [-1.1, -3.5, -5.2], "spread": [5.1, 4.2, 3.5]}}, "reactions": [{"equation": "O–H* + HfCl₄ → O–HfCl₃* + HCl"}, {"equation": "[C₂F₃O₂]* + HfCl₄ → Cl* + [C₂F₃O₂]HfCl₃, where the inhibitor's group is in square brackets", "vibrations": "estimated", "over_its_transition_state_from_the_bound_molecule": {"log10_prefactor_per_second_at_250_C": 13.1, "log10_rate_constant_per_second": {"r²SCAN+rVV10": [-3.6, -0.4, 1.8], "rev-vdW-DF2": [-1.0, 1.7, 3.5], "optB88-vdW": [-1.5, 1.3, 3.2], "HSE06-D3(BJ)": [-3.6, -0.4, 1.8], "ωB97M-V": [-3.6, -0.4, 1.8], "spread": [2.6, 2.1, 1.7]}}, "log10_rate_per_site_per_second_if_it_were_the_only_reaction": {"r²SCAN+rVV10": [-5.8, -4.8, -4.2], "rev-vdW-DF2": [-7.2, -6.0, -5.2], "optB88-vdW": [-4.4, -3.7, -3.2], "HSE06-D3(BJ)": [-6.4, -5.3, -4.6], "ωB97M-V": [-4.7, -3.9, -3.4], "spread": [2.8, 2.3, 2.0]}}]}}, "run_times": ["annealing of the layer with the learned potential PET-MAD and D3(BJ), 2 runs (121 to 126 atoms): 441 to 444 s each on 16 vCPUs (AMD EPYC).", "search for the precursor's poses on the layer with the learned potential PET-MAD and D3(BJ), 2 runs (126 to 131 atoms): 676 to 833 s each on 16 vCPUs (AMD EPYC).", "search for the precursor's reaction in the layer with the learned potential PET-MAD and D3(BJ), 4 runs (126 to 131 atoms): 1,992 to 3,210 s each on 16 vCPUs (AMD EPYC).", "r²SCAN+rVV10 relaxation of a molecule in the DFT code, with the learned potential PET-MAD choosing the steps, 6 runs (2 to 11 atoms): 24 to 130 s each on 8 vCPUs (AMD EPYC, Intel Xeon).", "r²SCAN+rVV10 single point of a molecule in the DFT code, with a search for lower electronic states, 6 runs (2 to 11 atoms): 28 to 273 s each on 8 vCPUs (AMD EPYC, Intel Xeon).", "r²SCAN+rVV10 relaxation, with the learned potential PET-MAD choosing the steps, 20 runs (115 to 131 atoms): 21 to 283 s each on 16 vCPUs (AMD EPYC, Intel Xeon).", "anneals by molecular dynamics, and relaxations with a learned potential, and not DFT, 6 runs (126 to 131 atoms): 122 to 218 s each on one shared H100.", "r²SCAN+rVV10 single point, with a search for lower electronic states, 16 runs (115 to 131 atoms): 91 to 372 s each on 16 vCPUs (AMD EPYC, Intel Xeon).", "r²SCAN+rVV10 search for a saddle in the DFT code, with the learned potential PET-MAD choosing the steps, 8 runs (126 to 131 atoms): 75 to 752 s each on 16 vCPUs (AMD EPYC, Intel Xeon).", "search for a free molecule's chelates with the learned potential PET-MAD and D3(BJ), 4 runs (11 atoms): 42 to 80 s each on 8 vCPUs (AMD EPYC, Intel Xeon).", "rev-vdW-DF2 single point, with a search for lower electronic states, 2 runs (121 to 126 atoms): 62 to 93 s each on 16 vCPUs (Intel Xeon).", "optB88-vdW single point, with a search for lower electronic states, 2 runs (121 to 126 atoms): 41 to 130 s each on 16 vCPUs (AMD EPYC, Intel Xeon).", "HSE06-D3(BJ) single point, with a search for lower electronic states, 2 runs (121 to 126 atoms): 284 to 346 s each on 16 vCPUs (AMD EPYC, Intel Xeon).", "ωB97M-V single point, with a search for lower electronic states, 2 runs (121 to 126 atoms): 814 to 944 s each on 16 vCPUs (AMD EPYC, Intel Xeon).", "rev-vdW-DF2 single point of a molecule in the DFT code, with a search for lower electronic states, 4 runs (2 to 11 atoms): 21 to 112 s each on 8 vCPUs (Intel Xeon).", "optB88-vdW single point of a molecule in the DFT code, with a search for lower electronic states, 4 runs (2 to 11 atoms): 24 to 114 s each on 8 vCPUs (AMD EPYC, Intel Xeon).", "HSE06-D3(BJ) single point of a molecule in the DFT code, with a search for lower electronic states, 2 runs (2 to 5 atoms): 23 to 54 s each on 8 vCPUs (AMD EPYC, Intel Xeon).", "ωB97M-V single point of a molecule in the DFT code, with a search for lower electronic states, 2 runs (2 to 5 atoms): 53 to 119 s each on 8 vCPUs (AMD EPYC, Intel Xeon).", "HSE06-D3(BJ) single point of a molecule in the DFT code, with a search for lower electronic states, 2 runs (11 atoms): 62 to 83 s each on 16 vCPUs (Intel Xeon).", "ωB97M-V single point of a molecule in the DFT code, with a search for lower electronic states, 2 runs (11 atoms): 242 to 309 s each on 16 vCPUs (Intel Xeon).", "rev-vdW-DF2 single points on 7 structures in the DFT code, with a search for lower electronic states, 2 runs (126 to 131 atoms): 769 to 974 s each on 16 vCPUs (Intel Xeon).", "optB88-vdW single points on 7 structures in the DFT code, with a search for lower electronic states, 2 runs (126 to 131 atoms): 536 to 546 s each on 16 vCPUs (Intel Xeon).", "HSE06-D3(BJ) single points on 7 structures in the DFT code, with a search for lower electronic states, 2 runs (126 to 131 atoms): 1,721 to 2,100 s each on 16 vCPUs (AMD EPYC).", "ωB97M-V single points on 7 structures in the DFT code, with a search for lower electronic states, 2 runs (126 to 131 atoms): 11,911 to 12,310 s each on 16 vCPUs (Intel Xeon).", "r²SCAN+rVV10 force constants by finite differences in the DFT code, 6 runs (121 to 131 atoms): 255 to 1,150 s each on 16 vCPUs (AMD EPYC, Intel Xeon).", "r²SCAN+rVV10 force constants by finite differences in the DFT code (5 atoms): 237 s on 8 vCPUs (Intel Xeon)."]}